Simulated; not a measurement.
{"formula": "SmAlO3", "space_group": "Pnma", "property": "the electronic and static permittivities, Born charges and optical vibrations at Γ", "method": {"name": "the dielectric response, starting from the crystal as relaxed in HSE06", "program": "our DFT code", "run_in": "HSE06", "by_quantity": ["birefringence: HSE06, of the electrons alone, at long wavelengths; in size", "refractive index: HSE06, of the electrons alone, at long wavelengths"], "in_general": "Perturbation theory gives the electronic permittivity and, except in most magnets, the Born charges. Where it can't take the ground state's functional, another stands in. Harmonic vibrations give the ions' part. Against measurements, r²SCAN's electronic permittivity was typically 5% off (HSE06's 2%), at worst 31% high or 66% low, and the top frequency 3%. Across 120 crystals, r²SCAN's static permittivity was typically 4% off below 20, and 21% above. Our DFT code gives the electrons' response and force constants. A repeat uses VASP. Our own scripts take slopes where runs give only forces or Berry phases, impose symmetry and sum rules, find the modes, and apply Gonze and Lee's formulas.", "caveats": ["Our DFT code calculated the response to a field and the vibrations at Γ by perturbation theory in HSE06, for the relaxed crystal. The force constants come from a coarser k-mesh than usual, and are corrected by the change that r²SCAN shows between the two. The field's k-mesh was a little too coarse. So the response is corrected by two thirds of the change that r²SCAN shows from that mesh to a converged one, since HSE06's electronic permittivity changed by about that share in our tests.", "Our PAW files hold the 4f electrons of Sm in the core, as those of a trivalent ion, so its 4f moments and levels are left out unless a method treats that shell by name."]}, "structure": {"cell": {"a": 5.299, "b": 7.46, "c": 5.271}, "sites": [["Sm", "4c", 0.0337, 0.25, 0.492], ["Al", "4a", 0, 0, 0], ["O", "4c", 0.4879, 0.25, 0.5692], ["O", "8d", 0.2199, 0.537, 0.7207]], "relaxed_in": "HSE06", "starting_structure": "a measured one from the Crystallography Open Database"}, "values": {"electronic_permittivity": 3.92, "static_permittivity": 18.7, "refractive_index": 1.981, "birefringence": 0.032, "lowest_optical_vibration_at_Γ_in_cm⁻¹": 90, "highest_vibration_at_Γ_without_the_longitudinal_shift_in_cm⁻¹": 759, "highest_vibration_at_Γ_with_the_longitudinal_shift_in_cm⁻¹": 759}, "notes_on_the_results": {"notes": ["Our DFT code calculated the response to a field and the vibrations at Γ by perturbation theory in HSE06, for the relaxed crystal. The force constants come from a coarser k-mesh than usual, and are corrected by the change that r²SCAN shows between the two. The field's k-mesh was a little too coarse. So the response is corrected by two thirds of the change that r²SCAN shows from that mesh to a converged one, since HSE06's electronic permittivity changed by about that share in our tests. Uncorrected, its mean is 3.92.", "Electronic permittivity ε∞, with the ions held: 3.93 along a, 3.86 along b and 3.99 along c, with a mean of 3.92. Well below the gap and above the vibrations, the mean gives a refractive index of 1.981, and the birefringence is 0.032.", "Born charges in e, as means over directions: Sm +4.05, Al +2.97, O1 −2.34 (principal values −2.52, −2.38 and −2.12), O2 −2.34.", "Static permittivity, with the ions free and the cell held: 19.8 along a, 17.9 along b and 18.3 along c, with a mean of 18.7. Of the 14.7 that the ions add to the mean, 3.41 comes from the vibration at 199 cm⁻¹ (kinetic energy 49% O, 35% Sm and 16% Al), 3.12 from that at 204 cm⁻¹ (52% O, 32% Sm and 16% Al) and 3.02 from that at 212 cm⁻¹ (50% O, 32% Sm and 18% Al). The lowest vibration that adds 0.1 or more is at 136 cm⁻¹ (90% Sm), and adds 0.33. The polar vibrations' mean frequency, weighted by what each adds and taken over inverse squares, is 233 cm⁻¹.", "Optical vibrations at Γ, without the longitudinal shift, run from 90 to 759 cm⁻¹, and number 57. The lowest one's kinetic energy is 90% Sm, and the highest one's 100% O. With the field that a long polar wave brings, the polar vibrations reach 756 cm⁻¹ at most, so the highest frequency is still the 759 of one that isn't polar."]}, "run_times": {"this_calculation": ["Our DFT code, HSE06 DFPT Γ-point phonons with their ground state (20 atoms, 24 k-points): 12 min on 16 vCPUs (AMD EPYC).", "Our DFT code, r²SCAN DFPT Γ-point phonons with their ground state, 2 runs (20 atoms): 58 s (24 k-points) and 1.8 min (54 k-points) on 16 vCPUs (AMD EPYC).", "Our DFT code, HSE06 single point (20 atoms, 18 k-points): 19 s on 16 vCPUs (AMD EPYC).", "Our DFT code, HSE06 DFPT permittivity and Born charges with their ground state (20 atoms, 18 k-points): 6.2 min on 16 vCPUs (Intel Xeon).", "Our DFT code, r²SCAN DFPT permittivity and Born charges with their ground state, 2 runs (20 atoms): 34 s (18 k-points) and 34 s (54 k-points) on 16 vCPUs.", "Together these used 6.1 vCPU-hours."]}}